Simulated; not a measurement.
{"material": "amorphous Zr₁O₁.₇₁N₀.₁₉ on GaAs", "family": "amorphous insulators on silicon, germanium and other cubic channels", "design": {"channel": "GaAs", "host": "Zr", "guest": null, "share": 0.5, "nitrogen": 0.1}, "what": "one periodic stack of amorphous Zr₁O₁.₇₁N₀.₁₉ and GaAs(001), with two interfaces", "formula": "Ga48Zr44As40N10O85", "method": "A stack is periodic, with two abrupt interfaces on GaAs(001), and has no native oxide, interlayer, hydrogen or fixed charge. Both of the channel's faces end in Ga. The insulator has just enough extra anions to take the electrons of the faces' cut bonds. The insulator was melted and quenched between the faces by the learned potential PET-MAD, with every mass set to 25 u, under restraints that keep the channel whole, its back bonds free of anions, the anions apart and the film unpolarised. Then r²SCAN relaxed it for up to about eight steps at one k-point, with the channel's inner planes held, and lined up the two sides by the potentials at their atoms. The insulator's edges are medians over 6 cells of the glass alone, which PET-MAD quenched and r²SCAN relaxed. They are from PBE0 with 1/ε∞ of exact exchange, in one snapshot of PET-MAD's zero-point and 300 K vibrations. The channel's edges are HSE06's at r²SCAN's lattice, with the valence edge raised as spin–orbit coupling raises r²SCAN's. The code is our DFT code, but for the channel's lattice and spin–orbit shift and the glass's ε∞, which are VASP's.", "check_against_measurements": {"summary": "This method failed its check, against internal photoemission from one group on 12 channels and photoemission from seven groups on silicon. Between channels, a change in the insulator's conduction edge over the channel's valence edge was 0.68 eV off (root mean square), where 0.5 was allowed and predicting no change gives 0.70. A change of insulator was 0.69 eV off for electrons, against 0.64, and 0.87 for holes, against 0.92. Without silica, both were about twice as far off as predicting no change. Against internal photoemission, the conduction edges of insulators other than silica lay 0.5 eV too low on silicon, on average, and 0.5 eV too high on germanium. Barriers for holes were 0.7 eV too high on average, and Al₂O₃'s and HfO₂'s on silicon 0.9 to 2.3 eV too high. Nine of the alloy channels weren't compared, SiGe among them. The channel's gap, which the barrier for electrons subtracts, is unchecked, as are the density, the permittivity and the bonds.", "properties": {}}, "caveats": ["The potential feels no long-range field, and it sets where the ions near the interface end up, and so the interface's dipole. Melting eight pairs again in r²SCAN moved their mean barriers by up to 0.7 eV, and the standard errors leave that out.", "A stack has a gap if r²SCAN gives it over 0.3 eV at its one k-point. The others are averaged in, and the mean is unsound if they are the majority.", "By our own rule, a cell is partly crystallised if its cations' strongest Bragg peak is over half a perfect crystal's. Glassy ones have 0.15 to 0.4 of it, and some lie between.", "The hybrid's gaps of these glasses can miss those of real films by about 2 eV either way. Silica's is 9.9 eV against a measured 8.9 (Afanas'ev and Stesmans, 2000)."], "this_stack": {"electron_barrier_ev": 1.222, "hole_barrier_ev": 2.283, "r2scan_gap_at_one_k_point_ev": 1.779}, "mean_of_all_stacks": {"electron_barrier_ev": 1.154, "hole_barrier_ev": 2.352, "percent_with_a_gap": 100.0}, "partly_crystallised": false, "strongest_bragg_peak_of_the_cations": 0.282, "mean_atom_of_the_channel_faces": {"bonds_to_insulator_anions": 2.0, "bonds_to_insulator_cations": 0.0, "bonds_along_the_face": 0.0, "share_with_under_four_bonds": 0.0}, "largest_force_left_ev_angstrom": 0.799, "quench_ps": 13.8, "structure_from_learned_potential": {"lattice_angstrom": [[11.336, 0.0, 0.0], [0.0, 11.336, 0.0], [0.0, 0.0, 30.565]], "sites_fractional": [["Ga", 0.0207, 0.0084, 0.458], ["Ga", 0.2307, 0.2272, 0.4701], ["Ga", 0.0206, 0.5159, 0.4734], ["Ga", 0.2284, 0.7288, 0.4649], ["Ga", 0.51, 0.0403, 0.4676], ["Ga", 0.733, 0.2394, 0.4539], ["Ga", 0.5115, 0.5166, 0.4623], ["Ga", 0.7278, 0.7313, 0.4637], ["As", 0.1213, 0.3723, 0.4243], ["As", 0.3734, 0.1356, 0.418], ["As", 0.1264, 0.8654, 0.4143], ["As", 0.3744, 0.6294, 0.4185], ["As", 0.6182, 0.3792, 0.4133], ["As", 0.8768, 0.1207, 0.4159], ["As", 0.615, 0.8794, 0.4221], ["As", 0.8794, 0.6233, 0.4212], ["Ga", 0.0007, 0.2531, 0.3718], ["Ga", 0.2536, 0.0001, 0.3718], ["Ga", 0.9967, 0.746, 0.3703], ["Ga", 0.2484, 0.4962, 0.3735], ["Ga", 0.4966, 0.2502, 0.3693], ["Ga", 0.7467, 0.9932, 0.3719], ["Ga", 0.4987, 0.7552, 0.3716], ["Ga", 0.7542, 0.5026, 0.3713], ["As", 0.125, 0.125, 0.3245], ["As", 0.375, 0.375, 0.3245], ["As", 0.125, 0.625, 0.3245], ["As", 0.375, 0.875, 0.3245], ["As", 0.625, 0.125, 0.3245], ["As", 0.875, 0.375, 0.3245], ["As", 0.625, 0.625, 0.3245], ["As", 0.875, 0.875, 0.3245], ["Ga", 0.0, 0.0, 0.2782], ["Ga", 0.25, 0.25, 0.2782], ["Ga", 0.0, 0.5, 0.2782], ["Ga", 0.25, 0.75, 0.2782], ["Ga", 0.5, 0.0, 0.2782], ["Ga", 0.75, 0.25, 0.2782], ["Ga", 0.5, 0.5, 0.2782], ["Ga", 0.75, 0.75, 0.2782], ["As", 0.125, 0.375, 0.2318], ["As", 0.375, 0.125, 0.2318], ["As", 0.125, 0.875, 0.2318], ["As", 0.375, 0.625, 0.2318], ["As", 0.625, 0.375, 0.2318], ["As", 0.875, 0.125, 0.2318], ["As", 0.625, 0.875, 0.2318], ["As", 0.875, 0.625, 0.2318], ["Ga", 0.0, 0.25, 0.1854], ["Ga", 0.25, 0.0, 0.1854], ["Ga", 0.0, 0.75, 0.1854], ["Ga", 0.25, 0.5, 0.1854], ["Ga", 0.5, 0.25, 0.1854], ["Ga", 0.75, 0.0, 0.1854], ["Ga", 0.5, 0.75, 0.1854], ["Ga", 0.75, 0.5, 0.1854], ["As", 0.125, 0.125, 0.1391], ["As", 0.375, 0.375, 0.1391], ["As", 0.125, 0.625, 0.1391], ["As", 0.375, 0.875, 0.1391], ["As", 0.625, 0.125, 0.1391], ["As", 0.875, 0.375, 0.1391], ["As", 0.625, 0.625, 0.1391], ["As", 0.875, 0.875, 0.1391], ["Ga", 0.0007, 0.0048, 0.0897], ["Ga", 0.2451, 0.254, 0.093], ["Ga", 0.003, 0.5035, 0.0934], ["Ga", 0.2483, 0.7495, 0.0891], ["Ga", 0.5015, 0.0023, 0.0939], ["Ga", 0.75, 0.2488, 0.0897], ["Ga", 0.5065, 0.4955, 0.0915], ["Ga", 0.7498, 0.7526, 0.0946], ["As", 0.128, 0.3873, 0.0442], ["As", 0.3743, 0.1283, 0.0503], ["As", 0.1209, 0.8795, 0.0402], ["As", 0.3896, 0.6248, 0.0426], ["As", 0.6293, 0.3743, 0.0414], ["As", 0.8845, 0.1357, 0.0384], ["As", 0.6476, 0.8942, 0.0488], ["As", 0.878, 0.6335, 0.0492], ["Ga", 0.986, 0.294, 0.9928], ["Ga", 0.2706, 0.9936, 0.0004], ["Ga", 0.9759, 0.7643, 0.997], ["Ga", 0.3058, 0.4566, 0.0026], ["Ga", 0.4913, 0.2437, 0.9983], ["Ga", 0.785, 0.992, 0.9896], ["Ga", 0.5132, 0.7774, 0.0068], ["Ga", 0.7712, 0.5054, 0.0011], ["N", 0.7634, 0.5129, 0.8435], ["O", 0.5476, 0.6297, 0.677], ["Zr", 0.7247, 0.744, 0.9192], ["O", 0.8989, 0.4662, 0.771], ["Zr", 0.2511, 0.4942, 0.6598], ["Zr", 0.1656, 0.7351, 0.7205], ["O", 0.0987, 0.603, 0.6761], ["O", 0.0451, 0.6674, 0.9573], ["O", 0.2489, 0.1756, 0.6372], ["O", 0.4292, 0.4739, 0.5105], ["Zr", 0.5166, 0.9889, 0.7044], ["Zr", 0.3966, 0.6766, 0.8801], ["Zr", 0.4708, 0.4139, 0.5674], ["O", 0.6813, 0.0145, 0.6834], ["O", 0.5894, 0.8255, 0.9524], ["Zr", 0.768, 0.8089, 0.7248], ["O", 0.7729, 0.9965, 0.8433], ["Zr", 0.0586, 0.7028, 0.8959], ["Zr", 0.9632, 0.476, 0.6], ["Zr", 0.6979, 0.1981, 0.5522], ["N", 0.0031, 0.2998, 0.6034], ["Zr", 0.5262, 0.9019, 0.8253], ["O", 0.8809, 0.7655, 0.8747], ["Zr", 0.946, 0.133, 0.6107], ["Zr", 0.9954, 0.4986, 0.7143], ["Zr", 0.4591, 0.703, 0.7322], ["O", 0.9851, 0.0978, 0.8727], ["Zr", 0.0772, 0.1467, 0.8189], ["N", 0.5578, 0.033, 0.7785], ["O", 0.5052, 0.2282, 0.5872], ["N", 0.3801, 0.3709, 0.6978], ["O", 0.327, 0.0348, 0.7105], ["O", 0.4303, 0.8326, 0.6753], ["Zr", 0.5494, 0.3655, 0.7311], ["O", 0.1343, 0.6162, 0.497], ["O", 0.3015, 0.9629, 0.5878], ["O", 0.7717, 0.6751, 0.6826], ["O", 0.5916, 0.8308, 0.7324], ["Zr", 0.1633, 0.6723, 0.5633], ["O", 0.1063, 0.8936, 0.7399], ["O", 0.0029, 0.6631, 0.5972], ["O", 0.1764, 0.8207, 0.6615], ["O", 0.7028, 0.249, 0.7449], ["Zr", 0.9791, 0.0156, 0.7158], ["O", 0.9262, 0.8451, 0.6912], ["O", 0.6117, 0.7394, 0.8672], ["Zr", 0.1759, 0.2772, 0.5845], ["Zr", 0.1755, 0.4843, 0.8454], ["Zr", 0.2743, 0.3289, 0.751], ["O", 0.4798, 0.7314, 0.8026], ["O", 0.8208, 0.2858, 0.8818], ["O", 0.0651, 0.014, 0.6525], ["O", 0.2711, 0.3888, 0.8884], ["O", 0.7584, 0.7105, 0.782], ["Zr", 0.8295, 0.9384, 0.5432], ["Zr", 0.4868, 0.9833, 0.576], ["O", 0.1317, 0.972, 0.8214], ["Zr", 0.2467, 0.2271, 0.9254], ["O", 0.3096, 0.8044, 0.7522], ["Zr", 0.4543, 0.7063, 0.6272], ["O", 0.653, 0.5884, 0.4856], ["N", 0.0026, 0.5455, 0.8585], ["O", 0.9415, 0.4917, 0.5267], ["O", 0.6368, 0.3749, 0.5501], ["Zr", 0.6959, 0.5421, 0.649], ["O", 0.3338, 0.3781, 0.6122], ["O", 0.5569, 0.1321, 0.9585], ["O", 0.0909, 0.113, 0.7519], ["O", 0.5419, 0.5477, 0.602], ["O", 0.106, 0.1043, 0.5724], ["Zr", 0.9016, 0.6234, 0.8105], ["O", 0.2744, 0.1735, 0.7877], ["O", 0.0947, 0.2488, 0.9523], ["O", 0.4485, 0.3069, 0.7808], ["O", 0.1397, 0.3941, 0.7055], ["O", 0.2988, 0.6397, 0.6067], ["O", 0.558, 0.5389, 0.7574], ["O", 0.1445, 0.4828, 0.5925], ["O", 0.6585, 0.0181, 0.5595], ["O", 0.6351, 0.2065, 0.8333], ["Zr", 0.7314, 0.1013, 0.7895], ["O", 0.0707, 0.3288, 0.8273], ["O", 0.5221, 0.8161, 0.5854], ["Zr", 0.6576, 0.1755, 0.8972], ["O", 0.859, 0.8539, 0.9633], ["O", 0.7952, 0.3153, 0.5022], ["O", 0.871, 0.3956, 0.969], ["N", 0.2965, 0.0493, 0.9414], ["O", 0.993, 0.9372, 0.5113], ["O", 0.3161, 0.6207, 0.7], ["O", 0.7835, 0.5261, 0.5885], ["Zr", 0.2347, 0.9652, 0.8777], ["O", 0.4856, 0.5242, 0.8531], ["Zr", 0.2472, 0.9819, 0.7687], ["O", 0.8959, 0.1486, 0.6805], ["O", 0.7756, 0.0517, 0.9318], ["Zr", 0.4517, 0.4117, 0.9063], ["O", 0.4, 0.8894, 0.9931], ["O", 0.8307, 0.9747, 0.7526], ["O", 0.8973, 0.1943, 0.7978], ["Zr", 0.4435, 0.1596, 0.8212], ["N", 0.3645, 0.9793, 0.8246], ["O", 0.5567, 0.0179, 0.8797], ["Zr", 0.893, 0.3522, 0.8241], ["O", 0.6254, 0.356, 0.9191], ["O", 0.2523, 0.7968, 0.5186], ["O", 0.5331, 0.1883, 0.6953], ["O", 0.2442, 0.4705, 0.7856], ["O", 0.1111, 0.8425, 0.578], ["O", 0.415, 0.5771, 0.9319], ["O", 0.4198, 0.0079, 0.5158], ["Zr", 0.1812, 0.9695, 0.5371], ["Zr", 0.6169, 0.6023, 0.8166], ["Zr", 0.7601, 0.4817, 0.5244], ["Zr", 0.2525, 0.9888, 0.6506], ["O", 0.2498, 0.2799, 0.526], ["O", 0.0247, 0.6497, 0.757], ["O", 0.1579, 0.0805, 0.4807], ["O", 0.7749, 0.7927, 0.515], ["O", 0.4489, 0.2339, 0.8831], ["O", 0.4499, 0.0435, 0.6399], ["O", 0.08, 0.8826, 0.9004], ["O", 0.3852, 0.853, 0.8957], ["O", 0.8605, 0.1186, 0.5477], ["O", 0.6286, 0.146, 0.4867], ["Zr", 0.7771, 0.4456, 0.9082], ["N", 0.376, 0.339, 0.9679], ["O", 0.654, 0.3843, 0.674], ["O", 0.8888, 0.4743, 0.6635], ["N", 0.731, 0.5902, 0.9483], ["O", 0.8861, 0.9278, 0.6034], ["O", 0.7596, 0.2083, 0.6149], ["Zr", 0.0062, 0.8189, 0.6323], ["Zr", 0.7209, 0.1907, 0.6797], ["Zr", 0.472, 0.9747, 0.9378], ["O", 0.2146, 0.1454, 0.8683], ["Zr", 0.8967, 0.9649, 0.8887], ["Zr", 0.4164, 0.2299, 0.6466], ["N", 0.2234, 0.6544, 0.8685]]}, "structure_after_r2scan": {"lattice_angstrom": [[11.336, 0.0, 0.0], [0.0, 11.336, 0.0], [0.0, 0.0, 30.565]], "sites_fractional": [["Ga", 0.023, 0.0097, 0.4596], ["Ga", 0.2383, 0.2219, 0.4723], ["Ga", 0.0151, 0.5151, 0.4718], ["Ga", 0.2254, 0.7278, 0.4642], ["Ga", 0.5121, 0.0346, 0.4696], ["Ga", 0.7317, 0.2359, 0.4573], ["Ga", 0.5072, 0.5174, 0.4629], ["Ga", 0.7274, 0.7301, 0.4635], ["As", 0.1232, 0.3684, 0.4259], ["As", 0.3767, 0.132, 0.4189], ["As", 0.1252, 0.867, 0.4144], ["As", 0.3728, 0.6296, 0.4179], ["As", 0.6178, 0.3772, 0.4154], ["As", 0.8769, 0.1215, 0.4175], ["As", 0.615, 0.8776, 0.4222], ["As", 0.878, 0.6234, 0.4202], ["Ga", 0.0017, 0.2531, 0.3726], ["Ga", 0.254, 0.0002, 0.3722], ["Ga", 0.9964, 0.7464, 0.3702], ["Ga", 0.2471, 0.4943, 0.3741], ["Ga", 0.4971, 0.2497, 0.37], ["Ga", 0.7471, 0.9937, 0.3726], ["Ga", 0.4987, 0.7544, 0.3715], ["Ga", 0.7523, 0.5005, 0.3718], ["As", 0.125, 0.125, 0.3245], ["As", 0.375, 0.375, 0.3245], ["As", 0.125, 0.625, 0.3245], ["As", 0.375, 0.875, 0.3245], ["As", 0.625, 0.125, 0.3245], ["As", 0.875, 0.375, 0.3245], ["As", 0.625, 0.625, 0.3245], ["As", 0.875, 0.875, 0.3245], ["Ga", 0.0, 0.0, 0.2782], ["Ga", 0.25, 0.25, 0.2782], ["Ga", 0.0, 0.5, 0.2782], ["Ga", 0.25, 0.75, 0.2782], ["Ga", 0.5, 0.0, 0.2782], ["Ga", 0.75, 0.25, 0.2782], ["Ga", 0.5, 0.5, 0.2782], ["Ga", 0.75, 0.75, 0.2782], ["As", 0.125, 0.375, 0.2318], ["As", 0.375, 0.125, 0.2318], ["As", 0.125, 0.875, 0.2318], ["As", 0.375, 0.625, 0.2318], ["As", 0.625, 0.375, 0.2318], ["As", 0.875, 0.125, 0.2318], ["As", 0.625, 0.875, 0.2318], ["As", 0.875, 0.625, 0.2318], ["Ga", 0.0, 0.25, 0.1854], ["Ga", 0.25, 0.0, 0.1854], ["Ga", 0.0, 0.75, 0.1854], ["Ga", 0.25, 0.5, 0.1854], ["Ga", 0.5, 0.25, 0.1854], ["Ga", 0.75, 0.0, 0.1854], ["Ga", 0.5, 0.75, 0.1854], ["Ga", 0.75, 0.5, 0.1854], ["As", 0.125, 0.125, 0.1391], ["As", 0.375, 0.375, 0.1391], ["As", 0.125, 0.625, 0.1391], ["As", 0.375, 0.875, 0.1391], ["As", 0.625, 0.125, 0.1391], ["As", 0.875, 0.375, 0.1391], ["As", 0.625, 0.625, 0.1391], ["As", 0.875, 0.875, 0.1391], ["Ga", 0.0003, 0.0032, 0.0909], ["Ga", 0.2423, 0.2581, 0.0917], ["Ga", 0.0041, 0.5022, 0.0917], ["Ga", 0.2489, 0.747, 0.0899], ["Ga", 0.5003, 0.0025, 0.0943], ["Ga", 0.7508, 0.247, 0.0902], ["Ga", 0.508, 0.4926, 0.0919], ["Ga", 0.7512, 0.7498, 0.0944], ["As", 0.1358, 0.3949, 0.0414], ["As", 0.3675, 0.1228, 0.051], ["As", 0.117, 0.8737, 0.0422], ["As", 0.3884, 0.6188, 0.0445], ["As", 0.6262, 0.3662, 0.0409], ["As", 0.883, 0.1311, 0.0406], ["As", 0.6463, 0.8938, 0.0499], ["As", 0.8674, 0.6217, 0.0477], ["Ga", 0.9894, 0.2867, 0.9975], ["Ga", 0.267, 0.984, 0.0016], ["Ga", 0.9708, 0.7576, 0.0001], ["Ga", 0.319, 0.468, 0.9918], ["Ga", 0.488, 0.2324, 0.9997], ["Ga", 0.779, 0.9884, 0.9919], ["Ga", 0.5094, 0.7733, 0.0113], ["Ga", 0.7676, 0.4863, 0.9967], ["N", 0.7491, 0.4806, 0.8378], ["O", 0.5717, 0.6324, 0.6761], ["Zr", 0.7167, 0.728, 0.9217], ["O", 0.9014, 0.4356, 0.7704], ["Zr", 0.2505, 0.4776, 0.6663], ["Zr", 0.1637, 0.7222, 0.7228], ["O", 0.0983, 0.5912, 0.6788], ["O", 0.0492, 0.6614, 0.9619], ["O", 0.2546, 0.1607, 0.6394], ["O", 0.4234, 0.4792, 0.5111], ["Zr", 0.5274, 0.9813, 0.7069], ["Zr", 0.371, 0.6537, 0.8882], ["Zr", 0.4556, 0.4046, 0.567], ["O", 0.6937, 0.0288, 0.6962], ["O", 0.5833, 0.8118, 0.9556], ["Zr", 0.7827, 0.7707, 0.7302], ["O", 0.7522, 0.9423, 0.8481], ["Zr", 0.0468, 0.6885, 0.9001], ["Zr", 0.965, 0.4658, 0.5938], ["Zr", 0.6927, 0.1954, 0.5565], ["N", 0.0105, 0.2909, 0.6044], ["Zr", 0.515, 0.8818, 0.8339], ["O", 0.8709, 0.7539, 0.8839], ["Zr", 0.9472, 0.1269, 0.6133], ["Zr", 0.9719, 0.4978, 0.7111], ["Zr", 0.4651, 0.7004, 0.7315], ["O", 0.9582, 0.0742, 0.8686], ["Zr", 0.0618, 0.1352, 0.8203], ["N", 0.5559, 0.006, 0.7822], ["O", 0.5024, 0.225, 0.5902], ["N", 0.3704, 0.3603, 0.7013], ["O", 0.333, 0.0233, 0.7135], ["O", 0.4348, 0.8238, 0.6772], ["Zr", 0.5394, 0.3631, 0.7344], ["O", 0.1284, 0.6163, 0.4944], ["O", 0.303, 0.9532, 0.5907], ["O", 0.8052, 0.6099, 0.7004], ["O", 0.6141, 0.818, 0.7274], ["Zr", 0.1653, 0.6585, 0.5624], ["O", 0.1016, 0.8799, 0.74], ["O", 0.0068, 0.6502, 0.6001], ["O", 0.1787, 0.8085, 0.6639], ["O", 0.7094, 0.2807, 0.7509], ["Zr", 0.9749, 0.0023, 0.7174], ["O", 0.9139, 0.8286, 0.688], ["O", 0.6008, 0.722, 0.8707], ["Zr", 0.1808, 0.2641, 0.5853], ["Zr", 0.1515, 0.4492, 0.8493], ["Zr", 0.259, 0.3124, 0.7533], ["O", 0.4912, 0.7299, 0.7987], ["O", 0.8171, 0.2731, 0.8787], ["O", 0.0659, 0.0004, 0.6557], ["O", 0.26, 0.3674, 0.89], ["O", 0.7572, 0.6877, 0.7904], ["Zr", 0.8298, 0.9382, 0.5441], ["Zr", 0.487, 0.9702, 0.5779], ["O", 0.1266, 0.959, 0.8223], ["Zr", 0.2383, 0.2123, 0.9286], ["O", 0.3074, 0.791, 0.7535], ["Zr", 0.4545, 0.6898, 0.6279], ["O", 0.6496, 0.5892, 0.4852], ["N", 0.9749, 0.5279, 0.8697], ["O", 0.9304, 0.4907, 0.5238], ["O", 0.6224, 0.3697, 0.5479], ["Zr", 0.7035, 0.5242, 0.6508], ["O", 0.324, 0.3683, 0.6159], ["O", 0.5534, 0.1188, 0.9608], ["O", 0.0909, 0.0994, 0.7525], ["O", 0.5304, 0.5305, 0.6045], ["O", 0.1084, 0.0954, 0.5749], ["Zr", 0.8929, 0.5806, 0.8102], ["O", 0.2723, 0.1598, 0.7906], ["O", 0.0898, 0.224, 0.9571], ["O", 0.4471, 0.2932, 0.7828], ["O", 0.1324, 0.3866, 0.709], ["O", 0.2959, 0.6279, 0.6071], ["O", 0.5471, 0.5338, 0.7592], ["O", 0.1396, 0.4735, 0.5782], ["O", 0.6565, 0.0146, 0.5627], ["O", 0.6591, 0.1846, 0.8308], ["Zr", 0.7369, 0.036, 0.7954], ["O", 0.0432, 0.3116, 0.8276], ["O", 0.5195, 0.8024, 0.5866], ["Zr", 0.6583, 0.1729, 0.899], ["O", 0.8556, 0.8507, 0.9664], ["O", 0.7922, 0.3089, 0.5064], ["O", 0.8788, 0.3828, 0.9686], ["N", 0.2962, 0.0355, 0.9419], ["O", 0.9931, 0.9368, 0.5123], ["O", 0.3269, 0.6101, 0.6994], ["O", 0.7781, 0.5199, 0.5879], ["Zr", 0.2269, 0.9543, 0.8784], ["O", 0.4712, 0.5204, 0.8593], ["Zr", 0.2417, 0.9716, 0.7702], ["O", 0.9002, 0.1434, 0.6835], ["O", 0.7709, 0.0469, 0.9336], ["Zr", 0.4572, 0.3866, 0.9064], ["O", 0.3938, 0.8793, 0.995], ["O", 0.8452, 0.9272, 0.7588], ["O", 0.8842, 0.1499, 0.7911], ["Zr", 0.4483, 0.1408, 0.8188], ["N", 0.3575, 0.9704, 0.8268], ["O", 0.5496, 0.0132, 0.8822], ["Zr", 0.8158, 0.306, 0.809], ["O", 0.6259, 0.342, 0.9198], ["O", 0.2541, 0.7912, 0.5183], ["O", 0.5365, 0.1855, 0.7003], ["O", 0.2347, 0.4464, 0.7923], ["O", 0.1114, 0.8316, 0.5775], ["O", 0.3795, 0.551, 0.9406], ["O", 0.4222, 0.999, 0.5176], ["Zr", 0.1837, 0.9594, 0.5389], ["Zr", 0.6075, 0.592, 0.82], ["Zr", 0.7481, 0.4779, 0.5246], ["Zr", 0.2583, 0.9759, 0.654], ["O", 0.27, 0.2697, 0.5285], ["O", 0.0105, 0.639, 0.7586], ["O", 0.1608, 0.0781, 0.4833], ["O", 0.7729, 0.7964, 0.5141], ["O", 0.4564, 0.2247, 0.8789], ["O", 0.4606, 0.0349, 0.6428], ["O", 0.072, 0.8706, 0.9021], ["O", 0.3824, 0.8344, 0.8949], ["O", 0.8583, 0.1177, 0.5517], ["O", 0.6296, 0.1391, 0.4893], ["Zr", 0.8247, 0.439, 0.902], ["N", 0.3769, 0.3235, 0.9666], ["O", 0.6421, 0.3766, 0.6746], ["O", 0.8872, 0.4449, 0.6571], ["N", 0.7365, 0.5673, 0.943], ["O", 0.8909, 0.9214, 0.6032], ["O", 0.7567, 0.2048, 0.6194], ["Zr", 0.0114, 0.8109, 0.6324], ["Zr", 0.7284, 0.2004, 0.6855], ["Zr", 0.4714, 0.9642, 0.9402], ["O", 0.1909, 0.1307, 0.8727], ["Zr", 0.8897, 0.9422, 0.8951], ["Zr", 0.4195, 0.2206, 0.6497], ["N", 0.2043, 0.6298, 0.8708]]}, "definitions": "The barrier for holes is the channel's valence edge less the insulator's, and that for electrons is the insulator's conduction edge less the channel's. By our own rule, the glass's valence edge passes over one filled level for every 20 anions, which in oxides usually puts it 0.2 to 0.7 eV under the highest, and with nitrogen can put it further. Its conduction edge passes over up to as many empty levels that are spread over fewer than ten atoms.", "run_times": ["r²SCAN and HSE06 on the channel's crystal in our DFT code (8 atoms): 46 s on 16 vCPUs (Intel Xeon).", "melt, quench and vibrations of the glass with PET-MAD, 6 runs (99 atoms): 1,173 to 2,043 s each on 4 vCPUs (AMD EPYC, Intel Xeon).", "r²SCAN relaxation of the glass in our DFT code, 6 runs (99 atoms): 108 to 392 s each on 16 vCPUs (AMD EPYC).", "levels of the glass in our DFT code, once with HSE06 and twice with dielectric-dependent PBE0, 6 runs (99 atoms): 217 to 528 s each on 16 vCPUs (AMD EPYC, Intel Xeon).", "melt and quench of the insulator on the channel with PET-MAD, 10 runs (227 atoms): 546 to 1,511 s each on 16 vCPUs (AMD EPYC, Intel Xeon).", "r²SCAN relaxation of the stack in our DFT code, 10 runs (227 atoms): 198 to 579 s each on 16 vCPUs (AMD EPYC, Intel Xeon)."]}